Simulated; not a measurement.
{"formula": "LaRhSbO6", "space_group": "P312", "property": "relaxed structure and formation energy", "method": {"name": "r²SCAN", "program": "dft", "known_error": "On oxides and halides in our tests, it missed measured formation enthalpies by 0.07 eV per atom and volumes by 1% on average. Its competing phases and elements may have used any of our builds. Put on one zero, their energies agreed within 0.13 meV per atom in nine of ten, but about one magnetic run in fifty ended in another state."}, "notes": ["A learned potential took the relaxation's first steps, and DFT finished it. No distortion of lower symmetry was looked for, except any that an order of spins or orbitals brings, so the crystal may be unstable against one.", "The values with spin–orbit coupling rest on a further run, with no atom moved and the spins started along c. All the others leave it out.", "The hull is built from a list of measured and predicted phases of these elements, in the same method. Most of those were relaxed by a learned potential and then loosely by DFT, which in a few left the potential's cell as it was.", "In our tests the cohesive energies of 22 transition metals missed by 0.4 eV per atom on average, and a compound carries its elements' errors in proportion.", "The formation energy is relative to double hcp La, fcc Rh, rhombohedral Sb and O₂ molecules.", "Our list of phases has no other structure of this formula, so none was compared.", "The magnetic orders were compared without spin–orbit coupling, which is strong on Rh, and can change which is lowest.", "r²SCAN can choose the wrong magnetic order, or give one to a crystal that really has none."], "caution": "Some of these results are doubtful; see the notes after them.", "structure": {"cell": {"a": 5.247, "c": 5.215}, "sites": [["La", "1a", 0, 0, 0], ["Rh", "1d", "1/3", "2/3", 0.5], ["Sb", "1f", "2/3", "1/3", 0.5], ["O", "6l", -0.0002, 0.3676, 0.2896]], "relaxed_in": "r²SCAN", "before_relaxation": {"source": "a calculated one, made by putting other elements into a structure from the Materials Project or the Crystallography Open Database and relaxing it with the learned potential PET-OMat", "space_group": "P312", "cell": {"a": 5.308, "c": 5.196}, "sites": [["La", "1a", 0, 0, 0], ["Rh", "1d", "1/3", "2/3", 0.5], ["Sb", "1f", "2/3", "1/3", 0.5], ["O", "6l", 0.0023, 0.3666, 0.2885]]}}, "values": {"formation_energy_eV_per_atom": -1.997, "energy_above_hull_meV_per_atom": 41, "cohesive_energy_eV_per_atom": 5.22, "band_gap_eV": 0.26, "gap_is_direct": false, "least_direct_gap_eV": 0.34, "density_g_per_cm3": 6.14, "volume_Å3_per_atom": 13.82, "magnetic_order": "ferromagnetic", "kind_of_order_is_decided_in_this_method": false, "net_moment_μB_per_formula_unit": 1.0, "formation_energy_with_spin_orbit_eV_per_atom": -1.995, "band_gap_with_spin_orbit_eV": 0.25, "dimensions_of_bonding": 3, "is_polar": false, "nearest_neighbours_Å": {"Sb–O": 1.99, "Rh–O": 2.0, "La–O": 2.45}, "neighbours": {"La": "6 O at 2.45 Å [LaO₆ octahedron, angles 86 to 94°]", "Rh": "6 O at 2.00 Å [RhO₆ octahedron, angles 81 to 94°]", "Sb": "6 O at 1.99 Å [SbO₆ octahedron, angles 81 to 94°]", "O": "1 Sb at 1.99 Å, 1 Rh at 2.00 Å (Sb–O–Rh 99°) and 1 La at 2.45 Å"}, "shortest_distances_of_other_pairs_Å": {"Rh–Sb": 3.03, "La–Rh": 4.0, "La–Sb": 4.0}, "lowest_mixture_of_other_formulas": [{"formula": "LaSbO4", "space_group": "P2_1/c", "share_of_atoms": 0.667, "formation_energy_eV_per_atom": -2.58, "structure_is_from": "the Materials Project"}, {"formula": "RhO2", "space_group": "P4_2/mnm", "share_of_atoms": 0.333, "formation_energy_eV_per_atom": -0.956, "structure_is_from": "the Materials Project"}], "energy_above_that_mixture_meV_per_atom": 41}, "notes_on_the_results": {"notes": ["Through its 6 O, La shares corners with 6 Rh and 6 Sb. Through its 6 O, Rh shares edges with 3 Sb, and corners with 6 La. Through its 6 O, Sb shares edges with 3 Rh, and corners with 6 La.", "The magnetic order is undecided, since the lowest states are too close to rank with confidence.", "A distortion to a lower symmetry strains the crystal by up to 1.2% and shifts atoms by up to 0.05 Å, which is averaged out in the structure that is given. Before that averaging, Rh has 6 O (2 at 1.94, 2 at 2.02 and 2 at 2.03 Å).", "The band gap is indirect, from M to Γ. Both edges of the gap belong to the minority spin. The least direct gap within one spin lies at M.", "Spin–orbit coupling changes the gap by at most a third, and on average narrows the direct gaps by under a third of the least one, so the bands are taken not to be inverted by it.", "Without a U, the gap in r²SCAN of a compound with moments on an open d shell can be several times too narrow."]}, "run_times": {"relaxation_and_ground_state": ["r²SCAN single point, 13 runs (9 atoms): from 11 s (81 k-points, spin-polarised) to 35 s (240 k-points, spin-polarised, light settings) on 4 vCPUs (AMD EPYC), summing to 4.4 min.", "r²SCAN single point, 15 runs (spin-polarised): from 10 s (9 atoms, 288 k-points, light settings) to 1.7 min (36 atoms, 84 k-points, light settings) on 16 vCPUs, summing to 7.8 min.", "r²SCAN relaxation, 6 runs (spin-polarised): from 12 s (9 atoms, 7×7×7 k-mesh, 6 steps) to 3.9 min (36 atoms, 72 k-points, 12 steps) on 16 vCPUs (AMD EPYC), summing to 6.6 min.", "r²SCAN single point with band energies, 2 runs (9 atoms, 300 k-points, spin-polarised): 17 s (bands at 10 k-points) and 25 s (bands at 273 k-points) on 16 vCPUs (AMD EPYC).", "r²SCAN single point with band energies (9 atoms, 90 k-points, bands at 16 k-points, spin-polarised): 19 s on 4 vCPUs (AMD EPYC).", "r²SCAN+SOC single point with band energies, 2 runs (9 atoms, 90 k-points): 51 s (bands at 16 k-points) and 2.8 min (with a search for the band edges over many further k-points) on 16 vCPUs (AMD EPYC).", "Together these used 5.3 vCPU-hours."]}}